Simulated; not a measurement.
{"formula": "BaTa2N4", "space_group": "Cc", "property": "effective masses", "method": {"name": "r²SCAN without spin–orbit coupling or phonons, as the bare bands' conductivity masses, averaged over each edge's carriers at 300 K", "program": "The DFT code and BoltzTraP2 26.3.1", "known_error": "We have no test on bands as narrow as its holes', whose masses depend strongly on the functional, and whose real carriers often hop as small polarons, while in our tests the electrons' masses of 12 semiconductors were 8% off HSE06's."}, "notes": ["A carrier's mass is the harmonic mean over directions.", "The distance to the next band is the least at one k-point, among the states within 0.1 eV of the edge.", "Spin–orbit coupling on its heavy atoms can change the masses markedly.", "Coordinates of k are in the reciprocal axes of the conventional cell.", "The remaining notes are on the crystal's structure and ground state.", "The gap in r²SCAN is typically 20 to 30% too narrow, by our tests."], "caution": "The crystal's structure or ground state is in some doubt; see the notes after the results.", "values": {"electron_mass_mₑ": 1.9, "electron_masses_by_direction_mₑ": {"along b": 1.3, "at 21° from the normal to the bc plane": 1.8, "at 21° from c": 3.6}, "electron_density_of_states_mass_mₑ": 3.4, "effective_density_of_conduction_states_at_300_K_per_cm3": 1.6e+20, "conduction_bottom_at": "near k = (0.05, 0, 0.43)", "distance_to_the_next_conduction_band_eV": 0.0, "hole_mass_mₑ": 3.4, "hole_masses_by_direction_mₑ": {"along c": 1.7, "along b": 6.8, "normal to the bc plane": 6.8}, "hole_density_of_states_mass_mₑ": 4.0, "effective_density_of_valence_states_at_300_K_per_cm3": 2e+20, "valence_top_at": "Γ", "distance_to_the_next_valence_band_eV": 0.05}, "structure": {"cell": {"a": 8.543, "b": 13.991, "c": 6.14, "beta": 132.33}, "sites": [["Ba", "4a", 0, 0.1111, 0], ["Ta", "4a", 0.0827, 0.4337, 0.7185], ["Ta", "4a", 0.266, 0.2245, 0.7566], ["N", "4a", 0.0222, 0.2399, 0.3421], ["N", "4a", 0.1903, 0.4821, 0.5446], ["N", "4a", 0.2236, 0.3175, 0.9411], ["N", "4a", 0.2824, 0.0967, 0.9079]], "relaxed_in": "r²SCAN", "starting_structure": "a calculated one from the Alexandria database"}, "ground_state": {"method": "r²SCAN", "program": "dft", "energy_above_hull_meV_per_atom": 34, "magnetic_order": "none"}, "notes_on_the_results": {"notes": ["The remaining notes are on the crystal's structure and ground state.", "The crystal lies 34 meV per atom above another structure of this formula, one from the Materials Project in space group Pa-3."]}, "run_times": {"this_property": ["r²SCAN single point with band energies, 6 runs (14 atoms, 32 k-points): from 11 s (bands at 62 k-points) to 32 s (bands at 284 k-points) on 16 vCPUs (AMD EPYC), summing to 2.3 min.", "r²SCAN single point with band energies (14 atoms, 32 k-points, bands at 1 k-point): 13 s on 4 vCPUs (AMD EPYC).", "BoltzTraP2, band interpolation and Boltzmann transport (14 atoms, 5 bands, 620 irreducible k-points): 24 s on 4 vCPUs (AMD EPYC).", "Together these used 39 vCPU-minutes."]}}